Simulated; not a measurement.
{"formula": "LaZr2Co2", "space_group": "I4/mmm", "property": "magnetocrystalline anisotropy and orbital moments", "method": {"name": "r²SCAN with spin–orbit coupling, in the projected form, by second variation, summed by tetrahedra", "program": "dft", "known_error": "On 20 ferromagnetic metals in our tests, given their measured structures and orders, it had the measured easy direction for 16 and the anisotropy constant within a factor of two for 10, but another order can reverse its sign. r²SCAN has no unique form for spins that can tilt. On 60 random magnets with small cells, in the DFT code but with smearing, older PAW data and coarser k-meshes, the spin–orbit part in its multicollinear form, which we trust less, differed from the projected form's by a median of 21%, and had the other sign for 6. In the projected form, second variation came within 10% of self-consistent runs for 56 of the 58 of those that had both."}, "notes": ["The anisotropy is for 0 K, and includes the dipolar energy. We haven't tested the orbital moments against measurements.", "The remaining notes are on the crystal's structure and ground state.", "r²SCAN puts the magnetic metals Cr, Fe and Co too low in energy beside many of their compounds, so one that has been made can seem unstable, most of all where that element is among its competing phases."], "caution": "Some of these results are doubtful; see the notes after them.", "values": {"anisotropy_constant_MJ_per_m3": 0.013, "anisotropy_energy_meV_per_magnetic_atom": 0.004, "easy_axis": "c", "direction_is_clear_of_the_k_point_error": false, "orbital_moments_μB": {"spins along c": {"Co": 0.037}, "spins along a": {"Co": 0.029}}}, "structure": {"cell": {"a": 4.474, "c": 10.181}, "sites": [["La", "2a", 0, 0, 0], ["Zr", "4d", 0, 0.5, 0.25], ["Co", "4e", 0, 0, 0.3858]], "relaxed_in": "r²SCAN", "starting_structure": "a calculated one from the Alexandria database"}, "ground_state": {"method": "r²SCAN", "program": "dft", "energy_above_hull_meV_per_atom": 202, "magnetic_order": "antiferromagnetic", "kind_of_order_is_decided_in_this_method": false}, "notes_on_the_results": {"notes": ["In the calculated order, spins are opposed in all of the Co–Co pairs at 2.33 Å. The real crystal's pattern can be another.", "Spin–orbit coupling is added to the collinear state by second variation. In r²SCAN the spin moments within atomic spheres are Co ±0.64 μB.", "The easy axis comes out as c. Spins at right angles to it, along a, cost 0.0040 meV per magnetic atom more, so K = 0.013 MJ/m³, to within about 0.052 from the k-points and how they are summed. K is too near its error, so which direction is easier isn't settled.", "In meV per magnetic atom, the energy along a less that along c is made of +0.0036 from spin–orbit coupling in second variation with smearing, +0.0014 from removing the smearing and −0.0010 from the dipolar fields between the atoms (without a sample's shape). Half the change in each element's spin–orbit energy is La −0.0310, Zr +0.0149, Co +0.0179. That splits what two elements cause together equally between them, and would add up to the first part if second order were exact.", "Orbital moments are means over a site's atoms, projected on orthogonalised (Löwdin) atomic orbitals, in second variation, and positive where parallel to the atom's spin.", "The elements' parts nearly cancel, so second variation may be far off a self-consistent result.", "The dipolar part is summed over the spin density of the run without spin–orbit coupling. It leaves out each atom's field on itself, taking an atom to be all the points that lie nearest to it. With touching spheres as the atoms, it would be −0.0004 meV per magnetic atom, in place of −0.0010.", "In its projected form, r²SCAN sees the spin density only along the direction that is being tested, so a tilt of the spins away from that direction has no exchange field.", "The finest k-mesh has 3,456 points. The directions' energies are summed on it by tetrahedra, which have no smearing but converge more slowly with the k-mesh. The density, the spin and orbital moments and the elements' shares have a Gaussian smearing of 0.1 eV. The PAW data and the cutoff, of 561 eV, are the defaults of the DFT code.", "The remaining notes are on the crystal's structure and ground state.", "The magnetic order is undecided, since the lowest states are too close to rank with confidence. DFT often gives a metal weak moments that the real one lacks, so this one's may not be real."]}, "run_times": {"this_property": ["r²SCAN single point (5 atoms, 432 k-points, spin-polarised): 44 s on 4 vCPUs (Intel Xeon).", "NumPy and SciPy, dipolar sum over the spin density: 4 s on 4 vCPUs (Intel Xeon).", "r²SCAN single point with force-theorem magnetic anisotropy, continued from the converged state (5 atoms, 432 k-points, 3,456-point k-mesh for the non-self-consistent bands, spin-polarised): 3.3 min on 4 vCPUs (Intel Xeon).", "Together these used 16 vCPU-minutes."]}}